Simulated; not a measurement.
{"title": "Selective deposition: MoCl₅ [molybdenum pentachloride] on a layer of the inhibitor hexyne [3-hexyne] on bare cubic TaN(100), distorted", "layer": {"each_molecule_binds_by": "hexyne → C₆H₉* + ½ H₂", "molecules_in_the_full_cell": 5, "molecules_per_nm2": 3.2, "note": "The layer is taken as given here, whether or not it would form and last at a process's temperature."}, "notation": "A star marks what is bound to the surface, and an inhibitor's group is written as its formula in square brackets.", "series": [{"series": "Selective deposition: MoCl₅ [molybdenum pentachloride] on a layer of hexyne [3-hexyne] on each surface", "what_changes": "the surface"}, {"series": "Selective deposition: each precursor on a layer of hexyne [3-hexyne] on bare cubic TaN(100), distorted", "what_changes": "the precursor"}, {"series": "Selective deposition: MoCl₅ [molybdenum pentachloride] on a layer of each inhibitor on bare cubic TaN(100), distorted", "what_changes": "the inhibitor"}], "method": {"slab": "The slab was cut from the bulk crystal, with 3 atomic layers. The lowest is held at the bulk's places. The best arrangements from annealing with the learned potential PET-MAD-S were at most 0.01 eV lower in DFT. Learned potentials proposed the layer's packing. For this record DFT relaxed all but the 32 held atoms of the slab's 171 (Ta₄₈C₃₀H₄₅N₄₈), in a periodic cell of 12.41 by 12.41 Å at 90° (1.54 nm²) that is 27.5 Å high. Those atoms and that height are the full layer's.", "dft": "Plane-wave PAW DFT, with a cutoff of 510 eV (around which the plane waves fade out), a 3×3 mesh of k-points centred on Γ, Gaussian smearing of 0.2 eV and a dipole correction. Each gas is one molecule in a box, at the same cutoff. Structures were converged on r²SCAN+rVV10's own forces, to 0.05 eV/Å, or at worst 0.1, unless a doubt says otherwise, by our optimiser, in which a learned potential only chooses the next point. Each energy is then a single point with a search for lower electronic states, magnetic ones included. The values in optB88-vdW and rev-vdW-DF2 are such single points on r²SCAN+rVV10's structures, and not those methods' own minima or saddles.", "search": "The structures were proposed by the potential PET-MAD (PET-MAD-S 1.6, learned from r²SCAN without spin), with D3(BJ) added. It would flatten this face, so its forces on the face's atoms were shifted to vanish at the clean slab's structure in DFT. For binding, the whole precursor was dropped on the layer from up to 32 starts, and the lowest were briefly annealed with the layer. A reaction's own start counts as bound too, unless the potential's way in to it has a hump that would hinder it. A lower start behind such a hump is noted, or listed as a reaction if it binds by over 1.8 eV. Each search's energies count from the lowest, in DFT, of a few forms of the layer alone, among them any lower one that it had itself made. These reactions were searched, unless a note says otherwise: the sort that is fastest on the clean face and up to two others, at the roomiest places that the layer leaves, and the likeliest of a few sorts of attack on the inhibitor. For each, the precursor was lowered into the layer from up to 32 starts, held with its bonds half made, and annealed. The lowest structures were climbed to saddles, or scanned along those bonds. Where the top was low, the precursor was also drawn back out by stages, to look for a higher point on its way in. DFT then converged the best path's top and its products, but didn't follow the path between them. A saddle has a negative curvature in DFT along the reacting bonds, and may have soft unstable motions besides. Where none was reached, the top is a structure that springs held, without the springs' energy, which can lie above or below the true saddle. Where the way in has a top too, the values are for the one whose free energy at 500 K is estimated to be higher, and each rate takes whichever is higher by its own method and temperature. A second learned potential also annealed some of the best structures, and its structure is used where DFT found that clearly lower. A lower pose or path, or another reaction altogether, may exist.", "warnings": "The optimiser's points go through the program's interface for dynamics, which can warn of a trajectory's energy whenever the search jumps to an unrelated structure. A real change of electronic state at a given structure shows against its single point, and is then listed as a doubt.", "states": "All of these are r²SCAN+rVV10's, unless a key names another method. An atom's number is its place in the cell, and a bonded neighbour is any atom within about 1.3 times the sum of the covalent radii, which at a saddle can be a mere contact. Energies count from the surface before the step, with any arriving gas far away. Atoms' moments are Hirshfeld's. The dipole is the whole cell's, and is positive where its positive end is on top. The room above a site is the mean distance to the inhibitors' nearest heavy atom from points 1.5, 3 and 4.5 Å above it, each counted up to 6 Å. Positions are those of the precursor and the atoms that hold it, with the vacuum along +z.", "rates": "Rates are by transition-state theory, from each named method's energies on r²SCAN+rVV10's structures, with a value for each temperature. The spread is the range of the methods' logarithms. rev-vdW-DF2 and optB88-vdW are close kin, so their agreement shows little. Gases are ideal, with their translation, rigid rotation, symmetry number and spin. Vibrations from the clean face are r²SCAN+rVV10's harmonic ones for the same sort of state without the inhibitor, so they leave out any entropy that crowding takes. Estimated vibrations come from a rule of ours, which turns a gas's rigid motions into soft vibrations and is fitted to calculated ones, so their prefactors are only typical ones. On 919 calculated states, most of them outside that fit, it misses the free energy's thermal part by 12% on average (about 13-fold in a rate at 280 °C), and by far more with bulky ligands, so it's shifted to match a like calculated state where there is one. Every site is taken to cover 0.2 nm², to match the calculated one, to ignore its neighbours and to trap each molecule that strikes it while it's empty. Desorption follows from that by detailed balance. “At once” marks a constant over kT/h, about 10¹³ s⁻¹, where this theory fails and no spread is given. A reaction's rate is how fast an unreacted site is converted for good, if that were its only reaction. A product can fall back until its by-product leaves, or until a further step uses it up, which is assumed to take a second. Only the time that a site spends unreacted is counted, so a rate can exceed that step's. The rate includes the wait for a molecule, so it can't exceed the collisions, and methods that all reach that limit may still differ on the barrier. Tunnelling, other conformers and a weakly bound molecule's free gliding are left out, so the spread isn't the whole error. These are single steps on an ideal face, and not rates of growth."}, "known_errors": ["A second check judged r²SCAN+rVV10's mean errors by pass marks that we fixed beforehand. Its measurements are mostly of small molecules, and its desorptions mostly of weakly bound ones, near 200 K. The 55 free-energy barriers to desorption from metals were 22% off, mostly too high, which passes, but is no better than guessing one value for all (rev-vdW-DF2 was 30% off, mostly too low, and misses). Without Au and Ag r²SCAN+rVV10's error is 32%, which would miss. The 31 on bare oxides and graphite were 18% off, which passes (rev-vdW-DF2 was 29% off, and misses). The 20 prefactors of desorption were 1.5 decades off, mostly too high, which only just passes, but is no better than guessing one value for all. The 16 free-energy barriers to a first reaction on metals were 26% off, mostly too low, which misses (rev-vdW-DF2 was 26% off, mostly too low, and misses). The 14 free-energy barriers to a layer's decomposition on metals were 51% off, mostly too high, which misses, and is no better than guessing one value for all (rev-vdW-DF2 was 50% off, and misses). The worst was four times too high, in a perfect layer that left its fragments no free site, and 3 more layers gave no value. The 10 chances that a precursor reacts at a collision were 4.2 decades off, too high in 8, which misses, and is no better than guessing one value for all (rev-vdW-DF2 was 4.0 decades off, too high in 8, and misses). About half of those references are our estimates from the dose that saturates a face, whereas the calculation is for its best site. The 12 chances that H₂ or CH₄ reacts at a collision with a metal were 1.6 decades off, too high in 12, which passes (rev-vdW-DF2 was 1.0 decades off, too high in 10, and passes). The 43 full layers' densities were 27% off, which misses. On metals the outcome was right for 42 of 43 molecules that react on heating, and 18 of 27 that leave whole, which misses. Another 5 of its slowest cases hadn't ended. No rate was checked for a precursor of Mo, Ru or Hf, on a native oxide, or for any precursor on a layer.", "The layer is one packing in a small periodic cell, on an ideal slab, and a missing molecule repeats in every cell. A real layer has a range of gaps, and boundaries and dirt, and can spread aside to make room. A co-reactant can also change it, as by hydrolysing a silane's remaining ligands. So these numbers don't say whether a real film grows. No barrier in a layer has been checked against a measurement.", "Forty cases on layers were searched again, from another seed and with twice the effort. In r²SCAN+rVV10, 76 bound states moved by 0.06 eV on average (5% of the binding), and three were lower by 0.2 to 0.9 eV. 126 reactions' tops moved by 0.15 eV (13% of their mean distance from the gas's level): 12 were lower by 0.2 to 1.3 eV, and 14 higher by 0.2 to 1.0. Both searches share their potentials and their rules for sites, and can miss the same path.", "Outside the rates, energies are electronic ones, extrapolated to no smearing, with no zero-point, thermal or entropy terms and no spin–orbit coupling. They hold for this slab and coverage, and the slab's size wasn't varied for this case.", "These are calculated steps on ideal slabs, and no forecast of whether or where a film grows, even where the methods agree. A rule that we built on such steps called 22 of 50 published cases of selective deposition rightly (44%), where always saying “no selectivity” gets 25.", "The TaN(100) slab isn't in its lowest form. The values here count from the slab as it was prepared, unless they say otherwise. We didn't test whether a state has taken a lower form.", "Our TaN(100) has only three planes, which may be too few. "], "doubts": ["Real cubic TaN has vacancies. This perfect, thin slab distorts, which lifts one top N in four and lowers the energy by about 0.17 eV for each top Ta. That pattern is this cell's, not a measured one, and an adsorbate can change it."], "on_the_layer_with_one_molecule_missing": {"doubts": ["Some of these results are doubtful; see the notes after them."], "the_layer_alone": {"room_above_the_roomiest_site_Å": 3.4, "moments_muB": {"cell": -0.28}, "work_function_eV": 3.3, "dipole_e_Å": 0.22}, "binding": {"doubts": ["Some of these results are doubtful; see the notes after them."], "value": {"quantity": "adsorption energy of the whole precursor, which is negative where it binds", "eV": {"r²SCAN+rVV10": -6.54, "optB88-vdW": -5.97, "rev-vdW-DF2": -5.8}, "agreement": "The slab's 3 methods with dispersion agree on the sign, and span 0.74 eV, or 11% of r²SCAN+rVV10's value."}, "held_by": "bonding of its Cl to the face's Ta and bonding of its Mo to the face's N", "shortest_distances_Å": {"its Cl to the face's Ta": 2.42}, "height_of_its_Mo_above_the_undisturbed_layer's_highest_heavy_atom_Å": -2.8, "bader_charge_of_the_bound_molecule_e": -1.61, "notes": ["optB88-vdW's values are less sure, since the program warned of the bound precursor and the layer alone (density in vacuum).", "In optB88-vdW the atoms' moments differ much from r²SCAN+rVV10's in the bound precursor and the layer alone.", "rev-vdW-DF2's values are less sure, since the program warned of the bound precursor and the layer alone (density in vacuum).", "In rev-vdW-DF2 the atoms' moments differ much from r²SCAN+rVV10's in the bound precursor and the layer alone."], "notes_on_the_results": {"doubts": ["The program warned of the electronic state or energy of the bound precursor (density in vacuum)."]}}, "reactions": [{"sort": "scission of its Mo–Cl bond", "equation": "MoCl₅ → MoCl₄* + Cl*", "outcome": "Its products didn't keep their bonds as DFT relaxed them."}], "not_searched": ["No further reaction was searched, since in the learned potential the precursor reacts freely with the face itself."], "note_on_the_rates": "The bound precursor hardly leaves at these temperatures, so its metal is taken up however slowly it then reacts.", "rates": {"celsius": [250, 400, 550], "gas_pressure_Pa": 10, "log10_collisions_with_a_site_per_second": [4.1, 4.1, 4.0], "the_whole_molecule": {"vibrations": "estimated", "entropy_of_adsorption_J_per_mol_K_at_400_C_and_1_bar": -225, "desorption": {"log10_prefactor_per_second_at_400_C": 19.6, "arrhenius_activation_energy_eV_at_400_C": {"r²SCAN+rVV10": 6.39, "rev-vdW-DF2": 5.66, "optB88-vdW": 5.82}, "log10_rate_constant_per_second": {"r²SCAN+rVV10": [-42.0, -28.2, -19.5], "rev-vdW-DF2": [-34.9, -22.7, -15.0], "optB88-vdW": [-36.5, -24.0, -16.0], "spread": [7.1, 5.5, 4.5]}}, "log10_share_of_sites_taken_if_it_did_not_react": {"r²SCAN+rVV10": [0.0, 0.0, 0.0], "rev-vdW-DF2": [0.0, 0.0, 0.0], "optB88-vdW": [0.0, 0.0, 0.0], "spread": [0.0, 0.0, 0.0]}}}, "notes_on_the_results": {"doubts": ["The program warned of the electronic state or energy of the layer alone (density in vacuum, uncompensated moments).", "No reaction with lasting products was found, which doesn't show that there is none."]}}, "run_times": ["annealing of the layer with the learned potential PET-MAD and D3(BJ), 2 runs (156 to 171 atoms): 325 to 938 s each on 16 vCPUs (AMD EPYC, Intel Xeon).", "search for the precursor's poses on the layer with the learned potential PET-MAD and D3(BJ), 2 runs (162 to 177 atoms): 697 to 817 s each on 16 vCPUs (AMD EPYC).", "search for the precursor's reaction in the layer with the learned potential PET-MAD and D3(BJ), 2 runs (162 to 177 atoms): 3,200 to 3,516 s each on 16 vCPUs (AMD EPYC).", "r²SCAN+rVV10 relaxation of a molecule in the DFT code, with the learned potential PET-MAD choosing the steps (6 atoms): 102 s on 8 vCPUs (AMD EPYC).", "r²SCAN+rVV10 single point of a molecule in the DFT code, with a search for lower electronic states (6 atoms): 49 s on 8 vCPUs (AMD EPYC).", "r²SCAN+rVV10 relaxation, with the learned potential PET-MAD choosing the steps, 7 runs (162 to 177 atoms): 2,044 to 5,392 s each on 32 vCPUs (AMD EPYC, Intel Xeon).", "anneals by molecular dynamics, and relaxations with a learned potential, and not DFT, 4 runs (162 to 177 atoms): 149 to 205 s each on one shared H100.", "r²SCAN+rVV10 single point, with a search for lower electronic states, 7 runs (156 to 177 atoms): 1,277 to 8,392 s each on 32 vCPUs (AMD EPYC, Intel Xeon).", "r²SCAN+rVV10 relaxation, with the learned potential PET-MAD choosing the steps, 3 runs (156 to 171 atoms): 409 to 1,136 s each on 16 vCPUs (AMD EPYC, Intel Xeon).", "r²SCAN+rVV10 search for a saddle in the DFT code, with the learned potential PET-MAD choosing the steps, 2 runs (177 atoms): 9,881 to 16,332 s each on 32 vCPUs (AMD EPYC, Intel Xeon).", "r²SCAN+rVV10 held relaxation, with the learned potential PET-MAD choosing the steps (177 atoms): 2,423 s on 32 vCPUs (AMD EPYC).", "rev-vdW-DF2 single point, with a search for lower electronic states, 7 runs (156 to 177 atoms): 465 to 1,085 s each on 32 vCPUs (AMD EPYC, Intel Xeon).", "optB88-vdW single point, with a search for lower electronic states, 7 runs (156 to 177 atoms): 449 to 1,111 s each on 32 vCPUs (AMD EPYC, Intel Xeon).", "rev-vdW-DF2 single point of a molecule in the DFT code, with a search for lower electronic states (6 atoms): 35 s on 8 vCPUs (AMD EPYC).", "optB88-vdW single point of a molecule in the DFT code, with a search for lower electronic states (6 atoms): 52 s on 8 vCPUs (AMD EPYC)."]}